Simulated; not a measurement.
{"formula": "TlSe", "space_group": "I4/mcm", "property": "relaxed structure and ground state", "method": {"name": "RPBE", "program": "dft", "in_general": "The crystal is relaxed with density functional theory in a plane-wave PAW code, using RPBE, a GGA functional, with spin. DFT starts from a learned potential's guess (PET-MAD or PET-OMat) where that lies near the starting structure, and from the starting structure too where the guess goes far. A few collinear magnetic orders are tried wherever a moment survives, and the relaxation keeps the starting symmetry unless such an order lowers it. All this is at 0 K, for perfectly ordered crystals, without zero-point energy, spin–orbit coupling, a Hubbard U or long-range dispersion forces.", "caveats": ["Spin–orbit coupling, which is left out, may narrow or close this gap. In our tests on 202 insulators with thallium, pooled over methods from PBE and r²SCAN to hybrids and G₀W₀, it took 0.15 eV off the gap in the median, and up to 1.0."]}, "values": {"volume_Å3_per_atom": 33.4, "density_g_per_cm3": 7.04, "formation_energy_eV_per_atom": -0.254, "band_gap_eV": 0.65, "least_direct_gap_eV": 1.05, "magnetic_order": "none"}, "structure": {"cell": {"a": 8.553, "c": 7.304}, "sites": [["Tl", "4a", 0, 0, 0.25], ["Tl", "4b", 0, 0.5, 0.25], ["Se", "8h", 0.1702, 0.6702, 0]], "relaxed_in": "RPBE", "starting_structure": "a measured one from the Crystallography Open Database", "before_relaxation": {"space_group": "I4/mcm", "cell": {"a": 8.02, "c": 6.971}, "sites": [["Tl", "4a", 0, 0, 0.25], ["Tl", "4b", 0, 0.5, 0.25], ["Se", "8h", 0.1784, 0.6784, 0]]}}, "measured": ["Measured at an unlisted temperature: a = 8.020 Å and c = 6.971 Å (Bradtmöller et al., Zeitschrift für anorganische und allgemeine Chemie 620, 1073, 1994; COD 1523293). The relaxed volume is 19.2% larger. In the measured cell, the relaxed fractional coordinates put every atom within 0.10 Å of its measured place."], "notes_on_the_results": {"notes": ["Relaxed TlSe: space group I4/mcm, 8 atoms in the primitive cell, 33.40 Å³ per atom, 7.04 g/cm³", "Neighbours: Tl1 has 2 Tl at 3.65 Å (180° apart). Tl2 has 4 Se at 2.75 Å [TlSe₄ tetrahedron, angles 97 to 116°]. Se has 2 Tl at 2.75 Å (83° apart).", "The strongest bonds, judged by their lengths, form chains, and the shortest contact between those is Tl–Se at 3.66 Å.", "Formation energy: −0.254 eV per atom, from hcp Tl (space group P6_3/mmc) and trigonal Se (space group P3_121).", "Magnetism: no moments survive from a start with parallel spins.", "Band gap (RPBE): 0.65 eV, indirect, from the zone-boundary point k = (1, 0, 0) to a point near k = (0.5, 0.5, 0.25). The least direct gap is 1.05 eV, at a point near k = (0.5, 0.5, 0.23). Spin–orbit coupling, which is left out, may narrow or close this gap. In our tests on 202 insulators with thallium, pooled over methods from PBE and r²SCAN to hybrids and G₀W₀, it took 0.15 eV off the gap in the median, and up to 1.0. Here k is in the reciprocal axes of the conventional cell."]}, "run_times": {"this_calculation": ["RPBE single point (8 atoms, 45 k-points, spin-polarised): 16 s on 4 vCPUs (Intel Xeon).", "RPBE relaxation, 2 runs (8 atoms): 13 s (144 k-points, 2 steps) and 34 s (72 k-points, 9 steps) on 4 vCPUs (AMD EPYC).", "RPBE single point with band energies, 3 runs (8 atoms, 5×5×5 k-mesh): from 5 s (bands at 11 k-points) to 11 s (bands at 60 k-points) on 4 vCPUs (AMD EPYC), summing to 22 s.", "Together these used 5.7 vCPU-minutes."]}}